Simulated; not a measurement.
{"formula": "Ca3Ni6RuB2", "space_group": "R-3m", "property": "orbital make-up of the electronic states", "method": {"name": "r²SCAN, with Löwdin's projections of the states", "program": "our DFT code", "known_error": "In our tests on 61 crystals, our DFT code and VASP agreed within 0.05 eV on a centre and 1 point on a share nine times in ten, but another choice of orbitals often changes a share by 10 to 60% of itself, and typically moves a centre by 0.1 eV, or by 0.3 for an early metal's d and 0.7 for a metal's p."}, "notes": ["Our DFT code projects the states on free atoms' orbitals, made orthogonal by Löwdin's method, and our own script averages over energy, so counts and shares are approximate.", "A shell's centre is the mean energy of the middle 80% of its filled states, over all its element's atoms, and its marks are the means around their 10% and 90% points. Its count includes its share of the bonds, so a formally empty shell has one too.", "Energies are from the Fermi level, and states are counted down to −12 eV, or −17 for B 2p. A shell may have gaps between its marks, so its centre is a mean and needn't be a level. Weight in a distant band can pull a mark far out, and the centre too.", "Densities of states are of both spins, and are converged to about 5%, except beside narrow peaks and in dips. Those at the Fermi level are averaged over about 0.1 eV, so beside a steep edge they take in its tail.", "The rest of the states lies in shells that aren't named, such as most elements' outer s, or in no orbital, as between the atoms. Most metals' empty p shells aren't projected on, so their neighbours' counts and shares take in part of that weight.", "The empty d shell of Ca is projected on for the shares, and not for the counts.", "The d shell of Ca is wide enough to take in part of the neighbours' states, so its weight at the Fermi level can be too high."], "structure": {"cell": {"a": 5.102, "c": 21.534}, "sites": [["Ca", "3a", 0, 0, 0], ["Ca", "6c", 0, 0, 0.146], ["Ni", "18h", 0.1617, 0.8383, 0.3969], ["Ru", "3b", 0, 0, 0.5], ["B", "6c", 0, 0, 0.3308]], "relaxed_in": "r²SCAN", "starting_structure": "a calculated one, made by putting other elements into a structure from the Materials Project or the Crystallography Open Database and relaxing it with the learned potential PET-OMat"}, "values": {"filled_shells": {"Ni 3d": {"electrons_per_atom": 8.9, "centre_eV": -2.01, "lower_mark_eV": -3.7, "upper_mark_eV": -0.8}, "Ru 4d": {"electrons_per_atom": 7.9, "centre_eV": -1.51, "lower_mark_eV": -3.1, "upper_mark_eV": -0.2}, "B 2p": {"electrons_per_atom": 2.8, "centre_eV": -4.23, "lower_mark_eV": -6.0, "upper_mark_eV": -1.4}}, "states_at_the_fermi_level_per_eV_per_atom": 0.73, "mean_states_per_eV_per_atom_in_ranges_from_the_fermi_level": {"−1.5 to 0 eV": 1.38, "−0.3 to 0 eV": 0.95, "0 to 0.3 eV": 0.52, "0 to 1.5 eV": 0.4}, "shares_at_the_fermi_level_percent": {"Ni 3d": 43, "Ru 4d": 25, "Ca 3d": 9, "B 2p": 7, "the rest": 15}, "states_at_the_fermi_level_per_eV_per_atom_of_its_element": {"Ca 3d": 0.28, "Ni 3d": 0.63, "Ru 4d": 2.2, "B 2p": 0.3}}, "ground_state": {"method": "r²SCAN", "program": "our DFT code", "energy_above_hull_meV_per_atom": 42, "magnetic_order": "none"}, "notes_on_the_results": {"notes": ["Within 1.5 eV of the Fermi level the density of states, per eV and atom and averaged over about 0.1 eV, is highest (2.43) at −1.30 eV. It stays above half of that from −2.73 to −0.93 eV, which reaches beyond those 1.5 eV. Within 1.5 eV of the Fermi level it is lowest (0.21) at +0.35 eV."]}, "run_times": {"this_property": ["Our DFT code, r²SCAN single point with density of states, 2 runs (12 atoms, 8×8×8 k-mesh, 15×15×15 k-mesh for the density of states): 22 to 34 s each on 16 vCPUs (AMD EPYC).", "Of these, the runs added for the analysis of the shells (methods run: r²SCAN) used 5.9 vCPU-minutes.", "Of these, the runs added for the analysis of the Fermi level (methods run: r²SCAN) used 9.1 vCPU-minutes.", "A calculation may also rest on runs that weren't added for it."]}}